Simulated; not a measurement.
{"formula": "Y4Au2O", "space_group": "P2_1/m", "property": "Mössbauer parameters", "of": {"nucleus": "197Au"}, "method": {"name": "r²SCAN", "program": "dft", "known_error": "Those of linear gold(I) were 11 to 38% too small, and those of square-planar gold(III) up to 1.9 mm/s off, most of all where the measured one is near zero. These runs use the DFT code's usual PAW data, as the ground state did."}, "notes": ["The hyperfine field rests on the calculated magnetic order, leaves out its orbital and dipolar parts, which can be as large, and isn't given as a value. It has hardly been tested at this nucleus, and may be several times off.", "Spin–orbit coupling is left out, which can move the gradients at and beside Au. In our tests it moved some heavy elements' by next to nothing, and Bi's in Bi₂Se₃ by over half.", "The gradients are those of the magnetic state, whose order, uneven filling of the orbitals or slight distortion can give a site a gradient or an asymmetry that the structure's symmetry forbids.", "The line was fitted to shifts from −1.47 to +2.45 mm/s, so one outside that range may be further off."], "caution": "The crystal's structure or ground state is in some doubt; see the notes after the results.", "values": {"sites": {"Au1": {"isomer_shift_mm_per_s": null, "quadrupole_splitting_mm_per_s": 2.99, "Vzz_1e21_V_per_m2": 26.0, "asymmetry": 0.73, "Vzz_axis": "along c", "contact_hyperfine_field_T": null}, "Au2": {"isomer_shift_mm_per_s": null, "quadrupole_splitting_mm_per_s": -2.62, "Vzz_1e21_V_per_m2": -22.9, "asymmetry": 0.71, "Vzz_axis": "along b", "contact_hyperfine_field_T": null}}}, "structure": {"cell": {"a": 6.724, "b": 6.921, "c": 7.669, "beta": 106.1}, "sites": [["Y", "2e", 0.0672, 0.25, 0.3798], ["Y", "2e", 0.0923, 0.25, 0.9102], ["Y", "4f", 0.4938, 0.0084, 0.2491], ["Au", "2e", 0.7236, 0.25, 0.0467], ["Au", "2e", 0.7424, 0.25, 0.5686], ["O", "2e", 0.2671, 0.25, 0.1972]], "relaxed_in": "r²SCAN", "starting_structure": "a calculated one from the Alexandria database"}, "ground_state": {"method": "r²SCAN", "program": "dft", "energy_above_hull_meV_per_atom": 60, "magnetic_order": "ferromagnetic", "kind_of_order_is_decided_in_this_method": false}, "notes_on_the_results": {"notes": ["The parameters are for atoms at rest. Velocities are for the γ ray of 77.3 keV. The splitting has the sign of eQVzz, for the ground level's tabulated quadrupole moment Q of +547 mb (Stone, IAEA, INDC(NDS)-0833, 2021). A site's number counts its element's sites in the structure's order.", "At Au1 the isomer shift comes out as +7.18 mm/s.", "At Au1 the calculation gives a contact hyperfine field of −12.7 T, counted as positive along the crystal's net spin moment.", "At Au2 the isomer shift comes out as +7.19 mm/s.", "At Au2 the calculation gives a contact hyperfine field of −19.1 T, counted as positive along the crystal's net spin moment.", "The isomer shift is against a source in Pt, from the density at the nucleus by a straight line that is fitted to the measured shifts of 12 sites. It misses those by nearly a fifth of their range, so the shift isn't given as a value.", "The remaining notes are on the crystal's structure and ground state.", "The magnetic order is undecided, since the lowest states are too close to rank with confidence. DFT often gives a metal weak moments that the real one lacks, so this one's may not be real."]}, "run_times": {"this_property": ["r²SCAN single point with electric field gradients (14 atoms, 540 k-points, spin-polarised): 3.6 min on 16 vCPUs (Intel Xeon).", "r²SCAN single point with electric field gradients on a coarser k-mesh as a check (14 atoms, 280 k-points, spin-polarised): 4.0 min on 16 vCPUs (Intel Xeon).", "Together these used 2.0 vCPU-hours."]}}